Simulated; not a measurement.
{"series": "Knocking atoms off hydroxylated monoclinic ZrO₂(-111), with 4.5 bridging OH per nm², along the normal", "what_changes": "the kicked atoms", "about": "These values are gathered from the members' own records, and the series may have further members that aren't given here. A pair of members is compared in the methods that have both. The methods disagree on it if two put it in opposite orders, each by more than any stated margin, and it's otherwise too close to tell if one is within that margin. Signs are counted likewise. A percentage is null where the mean size is within the margin. Agreement between methods doesn't show that they're right.", "quantities": [{"quantity": "the least kick that takes it off, in eV", "methods_and_checks": ["Molecular dynamics in r²SCAN in VASP, on few k-points, with each threshold found to within 3%. Where surfaces are compared, each has one site, chosen for its few bonds to the host, and beside a foreign atom if any is. It needn't be the easiest site. A group's atoms all get the same velocity, and the threshold for a recoil of just one of them could be quite different. A sample was searched again in other functionals. Three thresholds in r²SCAN were checked against electron-beam damage. A threshold's largest part is the energy to free an atom, which was checked by 24 elements' cohesive energies, without zero-point or spin–orbit terms. In r²SCAN those are a mean of 0.36 eV (6%) off, and the differences between elements 0.51 eV (25%), of which 94% have the right sign. The three thresholds meet the marks that were set beforehand, and those differences miss theirs, of 20%. Neither check has a surface of this sort, so it's unchecked."], "members": [{"member": "OH from atom 117, with 2 bonds to Zr", "note": "Its own record lists doubts.", "r²SCAN": 6.41}, {"member": "Zr from atom 102, with 7 bonds to O", "note": "ZrO(OH)₂ leaves. Its own record lists doubts.", "r²SCAN": 18.6}, {"member": "Zr from atom 99, with 6 bonds to O", "note": "ZrO₂ leaves. After a weaker kick it comes back while moving fast sideways, and might then bounce off. Its own record lists doubts.", "r²SCAN": 22.0}]}, {"quantity": "the frozen removal energy, in eV", "methods_and_checks": ["In VASP, on few k-points. The energy to take the kicked atoms far away with every atom frozen, theirs and the slab's, as single points on the r²SCAN structure. The slab and the free atoms are each neutral, and each the lowest that a few starting spins led to. The other methods start from r²SCAN's electronic states, and only rVV10 has long-range dispersion. Nothing relaxes, so it's more than a desorption energy. It can't be measured."], "members": [{"member": "OH from atom 117, with 2 bonds to Zr", "note": "Its own record lists doubts.", "r²SCAN": 5.62, "r²SCAN+rVV10": 5.74, "PBEsol": 5.89, "RPBE": 5.1, "HSE06": 5.5}, {"member": "Zr from atom 102, with 7 bonds to O", "note": "Its own record lists doubts.", "r²SCAN": 24.77, "r²SCAN+rVV10": 25.1, "PBEsol": 24.98, "RPBE": 22.64, "HSE06": 25.36}, {"member": "Zr from atom 99, with 6 bonds to O", "note": "Its own record lists doubts.", "r²SCAN": 23.43, "r²SCAN+rVV10": 23.78, "PBEsol": 24.1, "RPBE": 21.7, "HSE06": 23.75}], "agreement": {"margin": 0.1, "all methods": {"on_each_member's_sign": {"agree": 3, "disagree": 0}, "on_each_pair's_order": {"agree": 3, "disagree": 0}}, "r²SCAN+rVV10 against r²SCAN": {"on_each_member's_sign": {"agree": 3, "disagree": 0}, "on_each_pair's_order": {"agree": 3, "disagree": 0}, "mean_difference": 0.267, "mean_absolute_difference_as_percent_of_the_mean_size": 1.5, "mean_absolute_difference_in_changes_between_members_as_percent_of_their_mean_size": 1.2}, "PBEsol against r²SCAN": {"on_each_member's_sign": {"agree": 3, "disagree": 0}, "on_each_pair's_order": {"agree": 3, "disagree": 0}, "mean_difference": 0.383, "mean_absolute_difference_as_percent_of_the_mean_size": 2.1, "mean_absolute_difference_in_changes_between_members_as_percent_of_their_mean_size": 2.4}, "RPBE against r²SCAN": {"on_each_member's_sign": {"agree": 3, "disagree": 0}, "on_each_pair's_order": {"agree": 3, "disagree": 0}, "mean_difference": -1.46, "mean_absolute_difference_as_percent_of_the_mean_size": 8.1, "mean_absolute_difference_in_changes_between_members_as_percent_of_their_mean_size": 8.4}, "HSE06 against r²SCAN": {"on_each_member's_sign": {"agree": 3, "disagree": 0}, "on_each_pair's_order": {"agree": 3, "disagree": 0}, "mean_difference": 0.263, "mean_absolute_difference_as_percent_of_the_mean_size": 1.9, "mean_absolute_difference_in_changes_between_members_as_percent_of_their_mean_size": 3.7}}}]}